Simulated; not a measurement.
{"material": "amorphous Ge₃₇Sb₃₁Se₃₂", "family": "selector and phase-change alloys", "design": {"base": "Sb", "second": "Ge", "second_percent": 37, "third": "Se", "third_percent": 32, "fourth": null, "fourth_percent": 0}, "nominal_atomic_percent": {"Ge": 37.0, "Sb": 31.0, "Se": 32.0}, "method": "One cell of this glass, which learned potentials quenched from the melt and DFT then relaxed. One cell's values scatter about the glass's. The melts were cooled under a load, which was chosen to bring six trial glasses near their measured densities. So fast a quench leaves more disorder than a real glass has, and the composition may really crystallise or unmix. VASP then calculated the cells in r²SCAN+rVV10 at one k-point, without spin. A cell counts as relaxed if no force is over 0.15 eV/Å. A learned potential proposes how the ions follow a strain or a field, and directions in which it slides are pinned. That can leave one cell's modulus a fifth too high. The moduli are Voigt's averages, an upper bound. Neighbours are counted within 0.4 Å of the sum of their covalent radii but not across four-membered rings, and their means are over the atoms. The mean bond length averages each kind of bond's median. The formation energy is from the elements' crystals and molecules, whose runs had their own cutoff and k-meshes, with no correction. The electrons' responses are plain r²SCAN's. The spectrum is of independent electrons on a finer mesh, with the empty bands raised by HSE06's shift. Tauc's line is fitted where α is 100,000 to 400,000 per cm. The index is at 1550 nm, from that spectrum alone. The index leaves out the defects' absorption, below the Tauc gap or under 0.25 eV in r²SCAN. A nearly gapless cell's index can be a fifth from the others'.", "check_against_measurements": {"summary": "Against measurements on chalcogenide films and glasses, this method's mean error, and its root-mean-square error in a change, were: density 3% low and 4% (32 cases, and 1 with no value); Young's modulus 14% low and 20% (32 cases); index 7% high and 11% (18 cases); dielectric constant κ 4% high and 24% (8 cases, and 2 with no value); Tauc gap 22% low and 29% (27 cases). Over amorphous materials of all sorts, they were 1% high and 2% for 50 bond lengths, and 1% high and 13% for 53 coordination numbers. Between like materials the Tauc gap did no better than predicting no change. There were too few cases to judge dielectric constant κ. No formation energy or thermal conductivity was compared.", "properties": {"density": {"bar": "met", "least_change_taken_as_resolved": "10%"}, "Young's modulus": {"bar": "missed, with an error in a change of 20%, against a bar of 13% and 44% for predicting no change", "least_change_taken_as_resolved": "22%"}, "refractive index": {"bar": "missed, with an error in a change of 11%, against a bar of 3.5% and 22% for predicting no change", "least_change_taken_as_resolved": "13%"}, "mean bond length": {"bar": "missed, with an error in a change of 2.7% among films, against a bar of 2% and 22% for predicting no change", "least_change_taken_as_resolved": "4%"}, "mean coordination number": {"bar": "missed, with an error in a change of 13% (15% among films), against a bar of 10% and 69% for predicting no change", "least_change_taken_as_resolved": "17%"}}, "failed": {"Tauc gap, between like materials": "an error in a change of 29%, against a bar of 9% and 24% for predicting no change"}}, "atoms_in_the_cell": {"Ge": 38, "Sb": 32, "Se": 33}, "density_g_per_cm3": 5.188, "youngs_modulus_gpa": 31.934, "mean_coordination": 3.068, "mean_bond_length_angstrom": 2.581, "formation_energy_ev_per_atom": -0.025, "bulk_modulus_gpa": 22.773, "shear_modulus_gpa": 12.609, "failures": [], "structure_from_the_learned_potential": {"cubic_cell_side_angstrom": 14.347, "positions_angstrom": {"Ge": [[10.538, 7.346, 13.522], [0.188, 6.321, 12.539], [11.46, 1.311, 4.013], [13.304, 10.689, 9.448], [3.06, 11.371, 12.391], [0.128, 6.528, 4.272], [8.204, 13.902, 3.128], [11.815, 9.739, 7.746], [6.216, 3.676, 12.272], [12.433, 7.394, 11.858], [13.012, 9.785, 11.715], [4.444, 0.808, 10.593], [9.412, 2.672, 4.371], [0.723, 13.71, 5.04], [5.287, 6.519, 5.724], [12.028, 2.736, 9.099], [4.042, 13.262, 7.615], [1.797, 6.587, 7.766], [3.859, 7.913, 12.945], [2.42, 8.446, 9.271], [5.206, 4.922, 14.254], [1.812, 7.946, 11.612], [0.985, 9.993, 12.614], [7.021, 11.027, 2.576], [11.402, 4.547, 1.834], [11.765, 10.569, 13.695], [3.229, 5.226, 6.222], [13.348, 2.273, 11.146], [2.362, 12.666, 2.025], [3.817, 1.808, 0.716], [0.104, 5.262, 8.952], [8.299, 5.836, 5.78], [10.445, 12.377, 11.163], [5.199, 7.207, 10.986], [0.736, 9.283, 0.643], [6.716, 4.571, 9.878], [8.435, 6.113, 13.065], [12.285, 6.385, 9.613]], "Sb": [[4.002, 0.261, 2.937], [0.965, 4.108, 11.223], [11.877, 1.93, 13.307], [1.343, 11.085, 5.865], [13.895, 3.275, 7.272], [4.999, 8.994, 2.41], [3.388, 6.631, 0.87], [9.278, 9.738, 13.486], [7.999, 13.197, 11.499], [6.444, 1.814, 9.174], [1.481, 10.932, 8.79], [6.595, 14.065, 7.247], [0.465, 6.577, 0.839], [0.22, 14.279, 10.829], [10.99, 12.013, 5.168], [2.007, 1.72, 4.451], [14.239, 13.142, 13.437], [5.466, 1.202, 13.002], [8.806, 7.488, 2.673], [2.586, 2.099, 8.993], [8.833, 1.432, 10.701], [13.218, 3.164, 3.206], [12.51, 4.922, 5.386], [14.141, 1.249, 0.678], [3.986, 2.664, 6.48], [4.439, 12.518, 10.137], [11.524, 7.199, 1.69], [12.284, 13.195, 9.398], [7.115, 11.874, 9.135], [10.298, 0.914, 8.292], [2.316, 10.093, 2.734], [12.602, 14.302, 6.029]], "Se": [[9.139, 3.937, 2.37], [6.634, 5.333, 4.147], [4.773, 8.936, 9.375], [0.091, 13.029, 2.777], [7.631, 12.152, 4.647], [12.731, 10.082, 5.542], [7.125, 13.06, 1.195], [1.737, 2.856, 14.309], [5.264, 3.415, 1.759], [11.845, 4.43, 13.834], [1.866, 14.263, 7.807], [12.996, 10.31, 1.357], [4.931, 8.765, 5.004], [4.81, 10.074, 13.423], [6.935, 6.764, 7.465], [7.648, 7.05, 10.948], [8.433, 3.778, 13.224], [9.229, 10.039, 2.121], [10.911, 7.568, 8.034], [9.272, 3.767, 6.496], [6.757, 6.795, 0.267], [10.478, 14.199, 2.37], [10.71, 4.602, 9.831], [3.935, 11.696, 5.906], [4.314, 5.265, 9.869], [7.353, 1.469, 4.217], [0.528, 7.894, 6.255], [2.699, 13.231, 13.948], [2.229, 5.272, 4.065], [9.887, 7.422, 5.025], [10.113, 10.034, 10.848], [10.012, 11.331, 7.515], [11.335, 12.914, 13.405]]}}, "structure_relaxed_by_dft": {"cubic_cell_side_angstrom": 14.366, "positions_angstrom": {"Ge": [[10.588, 7.326, 13.472], [0.231, 6.317, 12.524], [11.408, 1.349, 4.057], [13.347, 10.69, 9.406], [3.147, 11.378, 12.452], [0.013, 6.655, 4.304], [8.118, 13.982, 3.174], [11.879, 9.701, 7.671], [6.236, 3.601, 12.276], [12.488, 7.386, 11.827], [13.059, 9.758, 11.65], [4.31, 0.89, 10.65], [9.379, 2.719, 4.449], [0.719, 13.763, 5.11], [5.229, 6.562, 5.799], [11.929, 2.695, 9.08], [4.126, 13.409, 7.551], [1.745, 6.56, 7.809], [3.947, 7.89, 12.886], [2.452, 8.412, 9.269], [5.219, 4.9, 14.242], [1.879, 7.95, 11.605], [1.033, 10.03, 12.532], [6.993, 11.06, 2.594], [11.35, 4.621, 1.853], [11.829, 10.551, 13.643], [3.163, 5.258, 6.224], [13.276, 2.236, 11.157], [2.403, 12.644, 2.065], [3.837, 1.799, 0.76], [0.067, 5.212, 9.002], [8.263, 5.87, 5.756], [10.532, 12.413, 11.078], [5.292, 7.169, 10.951], [0.824, 9.307, 0.561], [6.794, 4.533, 9.857], [8.512, 6.057, 13.04], [12.303, 6.354, 9.616]], "Sb": [[3.999, 0.249, 2.995], [0.927, 4.042, 11.263], [11.891, 1.894, 13.399], [1.426, 11.123, 5.859], [13.845, 3.262, 7.29], [5.129, 8.91, 2.515], [3.44, 6.689, 0.833], [9.313, 9.729, 13.334], [8.104, 13.219, 11.755], [6.461, 1.773, 9.316], [1.537, 10.896, 8.798], [6.865, 14.015, 7.46], [0.514, 6.583, 0.8], [0.2, 14.278, 10.862], [11.064, 12.0, 5.116], [1.979, 1.753, 4.407], [14.298, 13.148, 13.484], [5.438, 1.142, 13.048], [8.77, 7.564, 2.628], [2.509, 2.18, 8.905], [8.903, 1.419, 10.772], [13.142, 3.215, 3.224], [12.487, 4.963, 5.432], [14.172, 1.248, 0.76], [3.974, 2.689, 6.389], [4.31, 12.618, 10.171], [11.529, 7.265, 1.659], [12.416, 13.211, 9.255], [7.009, 11.907, 9.471], [10.155, 0.856, 8.274], [2.413, 10.048, 2.699], [12.586, 14.34, 6.082]], "Se": [[9.101, 4.03, 2.46], [6.536, 5.408, 4.164], [4.801, 8.906, 9.348], [0.128, 12.948, 2.856], [7.55, 12.201, 4.68], [12.812, 10.081, 5.459], [6.981, 13.117, 1.255], [1.751, 2.834, 14.364], [5.283, 3.43, 1.768], [11.88, 4.4, 13.901], [1.865, 14.291, 7.826], [13.077, 10.341, 1.3], [4.843, 8.82, 5.113], [4.956, 10.048, 13.334], [6.923, 6.753, 7.508], [7.73, 7.031, 10.913], [8.441, 3.729, 13.296], [9.188, 10.104, 2.066], [11.0, 7.512, 7.98], [9.115, 3.791, 6.579], [6.817, 6.752, 0.201], [10.355, 14.304, 2.363], [10.716, 4.598, 9.953], [3.984, 11.905, 5.769], [4.367, 5.217, 9.894], [7.303, 1.517, 4.311], [0.499, 7.945, 6.347], [2.787, 13.248, 14.021], [2.161, 5.397, 4.074], [9.792, 7.532, 5.013], [10.193, 10.029, 10.793], [9.982, 11.165, 7.353], [11.486, 12.934, 13.354]]}}, "run_times": ["melt and quench on a learned NEP in LAMMPS, and an anneal on PET-MAD-S 1.6, 6 runs (97 to 103 atoms): 792 to 1,277 s each on 4 vCPUs (AMD EPYC, Intel Xeon).", "r²SCAN+rVV10 relaxation in VASP, 6 runs (97 to 103 atoms): 567 to 1,208 s each on 16 vCPUs (AMD EPYC).", "r²SCAN response to a field in VASP, 3 runs (97 to 103 atoms): 2,648 to 2,797 s each on 16 vCPUs (AMD EPYC).", "r²SCAN+rVV10 force constants in VASP, 3 runs (97 to 103 atoms): 427 to 681 s each on 16 vCPUs (AMD EPYC, Intel Xeon).", "r²SCAN+rVV10 elastic constants in VASP, 6 runs (97 to 103 atoms): 722 to 1,127 s each on 16 vCPUs (AMD EPYC, Intel Xeon).", "HSE06 levels in VASP, 4 runs (97 to 103 atoms): 144 to 260 s each on 16 vCPUs (AMD EPYC, Intel Xeon).", "r²SCAN optical spectrum in VASP, 4 runs (97 to 103 atoms): 345 to 675 s each on 16 vCPUs (AMD EPYC, Intel Xeon).", "r²SCAN response to a field in VASP, with no result: 9,234 s on 16 vCPUs (AMD EPYC)."]}